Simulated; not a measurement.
{"formula": "Na4Y3NpS8", "space_group": "R-3m", "property": "effective masses", "method": {"name": "r²SCAN without spin–orbit coupling or phonons, as the bare bands' conductivity masses, averaged over each edge's carriers at 300 K", "program": "The DFT code and BoltzTraP2 26.3.1", "known_error": "We have no test on magnets or on f bands, whose masses depend strongly on the functional."}, "notes": ["A carrier's mass is the harmonic mean over directions.", "The distance to the next band is the least at one k-point, among the states within 0.1 eV of the edge.", "A density-of-states mass is that of one band with both spins which would hold as many carriers.", "Spin–orbit coupling splits a degenerate valence top, and can make the holes' density-of-states mass lighter.", "The moments are held in their order, which a real crystal may have lost at 300 K. Another order, even of nearly the same energy, can halve or double a heavy mass.", "Values are capped at 50 mₑ. A heavier mass is only rough, and the interpolation's noise can make it far too light.", "The calculated cell is nearly 4 copies of a smaller one. That folds the bands, so the next band can be the same one, brought from another wavevector.", "In reality an actinide's 5f bands are much changed by spin–orbit coupling and by correlation, which are left out, so the figures for any edge that is made of them are only a rough guide.", "The remaining notes are on the crystal's structure and ground state.", "A partly filled 5f shell has several states in r²SCAN, and a calculation can end in one that is up to 0.1 eV per atom above the lowest, with another gap and another ranking of the magnetic orders.", "The ground state's moments on neptunium are the spins alone, without the orbital moments that spin–orbit coupling brings. The real moments on neptunium, and their order, may be quite different, or they may vanish.", "r²SCAN puts the filled 5f levels of neptunium too high and the empty ones too low, so the real gap may be much wider than r²SCAN's.", "With spin–orbit coupling a gap in r²SCAN is usually too narrow, so it needn't be nearer the real one than the gap without.", "r²SCAN can choose the wrong magnetic order, or give one to a crystal that really has none."], "caution": "Some of these results are doubtful; see the notes after them.", "structure": {"cell": {"a": 8.02, "c": 19.84}, "sites": [["Na", "3a", 0, 0, 0], ["Na", "9e", 0.5, 0, 0], ["Y", "9d", 0.5, 0, 0.5], ["Np", "3b", 0, 0, 0.5], ["S", "6c", 0, 0, 0.2427], ["S", "18h", 0.1637, 0.8363, 0.0901]], "relaxed_in": "r²SCAN", "starting_structure": "a calculated one from the Alexandria database"}, "values": {"electron_mass_mₑ": 0.52, "electron_masses_by_direction_mₑ": {"in the ab plane": 0.45, "along c": 0.76}, "electron_density_of_states_mass_mₑ": 0.82, "effective_density_of_conduction_states_at_300_K_per_cm3": 1.9e+19, "distance_to_the_next_conduction_band_of_its_spin_eV": 0.0, "distance_to_the_conduction_bottom_of_the_other_spin_eV": 0.14, "hole_mass_mₑ": 2.1, "hole_masses_by_direction_mₑ": {"in the ab plane": 1.4, "along c": "over 50"}, "hole_density_of_states_mass_mₑ": 4.0, "effective_density_of_valence_states_at_300_K_per_cm3": 2e+20, "distance_to_the_next_valence_band_of_its_spin_eV": 0.0, "distance_to_the_valence_top_of_the_other_spin_eV": 1.78}, "ground_state": {"method": "r²SCAN", "program": "dft", "energy_above_hull_meV_per_atom": 3, "magnetic_order": "ferromagnetic", "kind_of_order_is_decided_in_this_method": false}, "notes_on_the_results": {"notes": ["Spin–orbit coupling, which is left out, takes much of r²SCAN's gap, so the real masses may be far from these, and even several times lighter.", "Three bands of one spin meet at the conduction bottom, to within 5 meV.", "Holes: 1.40 mₑ in the ab plane and 530 along c, with a harmonic mean of 2.10. Their density-of-states mass, that of one band with both spins which would hold as many carriers as all their valleys do, is 4.04 mₑ. Two bands of one spin meet at the edge, to within 5 meV. The other spin's edge lies about 1.78 eV lower.", "The gap of these bands, 0.98 eV, is well under HSE06's, 1.86, so their edges may be other states than the real ones, or have other shapes.", "The remaining notes are on the crystal's structure and ground state.", "The magnetic order is undecided, since the lowest states are too close to rank with confidence.", "The gap depends on the order: in r²SCAN and on the same k-points, another state, with opposed spins and no net moment, has a gap that is 0.06 eV wider."]}, "run_times": {"this_property": ["r²SCAN single point with band energies, 7 runs (16 atoms, 128 k-points, spin-polarised): from 36 s (bands at 1 k-point) to 2.1 min (bands at 320 k-points) on 16 vCPUs, summing to 8.6 min.", "BoltzTraP2, band interpolation and Boltzmann transport (16 atoms, 10 bands, 614 irreducible k-points): 10 s on 4 vCPUs (Intel Xeon).", "Together these used 2.3 vCPU-hours."]}}